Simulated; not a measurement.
{"series": "Hf(CH3)* + H* → Hf* + CH4*, on the clean faces of conductors", "what_changes": "the face", "about": "These values are gathered from the members' own records, and the series may have further members that aren't given here. A pair of members is compared in the methods that have both. The methods disagree on it if two put it in opposite orders, each by more than any stated margin, and it's otherwise too close to tell if one is within that margin. Signs are counted likewise. A percentage is null where the mean size is within the margin. Agreement between methods doesn't show that they're right.", "quantities": [{"quantity": "the reaction's energy, in eV", "methods_and_checks": ["Plane-wave PAW DFT. rev-vdW-DF2 made the structures and vibrations, from starts that learned potentials proposed, and r²SCAN+rVV10, optB88-vdW and RPBE are single points on those structures. optB88-vdW is close kin to rev-vdW-DF2, so their agreement shows little, and RPBE has no dispersion, so it binds large fragments too weakly. A star marks what is adsorbed. Each fragment is alone in its cell on a clean face, where a film that grows is crowded and rough. Energies are electronic, with no zero-point energy unless they say so. Against 9 binding energies of H, O and small molecules on Ru, Rh and Ir, derived from measurements, the mean absolute error was 0.33 eV (29% of the mean size) in rev-vdW-DF2, 0.49 (43%) in r²SCAN+rVV10, 0.33 (29%) in optB88-vdW and 0.29 (25%) in RPBE. In rev-vdW-DF2, all of them were too strong. RPBE's error is mostly that of NH₃ and two alkanes, which it binds too weakly or not at all. In rev-vdW-DF2, 7 differences between them of over 0.2 eV (0.61 on average) were 25% off, and 100% had the right sign. So rev-vdW-DF2 missed our pass mark (0.2 eV and 25%, with differences under 50% off and 85% right in sign). Trends between faces are barely tested. No measured case had a halogen, a precursor or a large ligand, or was on Mo or a compound. In all 26 whole reactions that were checked against tabulated enthalpies (of metal halides, carbonyls and RuO₄), all four methods put the way from the gaseous precursor to the film too far uphill, by a mean 1.6 to 1.9 eV a molecule (47% to 57% of the mean size). Their spread doesn't show this error, and how it's shared among the steps is unknown."], "members": [{"member": "HfN(100)", "rev-vdW-DF2": 0.86, "r²SCAN+rVV10": 1.12, "optB88-vdW": 0.92, "RPBE": 0.78}, {"member": "HfSi(210)", "rev-vdW-DF2": 0.49, "r²SCAN+rVV10": 0.63, "optB88-vdW": 0.46, "RPBE": 0.3}], "agreement": {"margin": 0.05, "all methods but RPBE": {"on_each_member's_sign": {"agree": 2, "disagree": 0}, "on_each_pair's_order": {"agree": 1, "disagree": 0}}, "all methods": {"on_each_member's_sign": {"agree": 2, "disagree": 0}, "on_each_pair's_order": {"agree": 1, "disagree": 0}}, "r²SCAN+rVV10 against rev-vdW-DF2": {"on_each_member's_sign": {"agree": 2, "disagree": 0}, "on_each_pair's_order": {"agree": 1, "disagree": 0}, "mean_difference": 0.2, "mean_absolute_difference_as_percent_of_the_mean_size": 29.6, "mean_absolute_difference_in_changes_between_members_as_percent_of_their_mean_size": 32.4}, "optB88-vdW against rev-vdW-DF2": {"on_each_member's_sign": {"agree": 2, "disagree": 0}, "on_each_pair's_order": {"agree": 1, "disagree": 0}, "mean_difference": 0.015, "mean_absolute_difference_as_percent_of_the_mean_size": 6.7, "mean_absolute_difference_in_changes_between_members_as_percent_of_their_mean_size": 24.3}, "RPBE against rev-vdW-DF2": {"on_each_member's_sign": {"agree": 2, "disagree": 0}, "on_each_pair's_order": {"agree": 1, "disagree": 0}, "mean_difference": -0.135, "mean_absolute_difference_as_percent_of_the_mean_size": 20.0, "mean_absolute_difference_in_changes_between_members_as_percent_of_their_mean_size": 29.7}}}, {"quantity": "the barrier, as the rise from the reactants to the highest of them, the top and the products, in eV", "methods_and_checks": ["Plane-wave PAW DFT. rev-vdW-DF2 made the structures and vibrations, from starts that learned potentials proposed, and r²SCAN+rVV10, optB88-vdW and RPBE are single points on those structures. optB88-vdW is close kin to rev-vdW-DF2, so their agreement shows little, and RPBE has no dispersion, so it binds large fragments too weakly. A star marks what is adsorbed. Each fragment is alone in its cell on a clean face, where a film that grows is crowded and rough. Energies are electronic, with no zero-point energy unless they say so. Against 15 barriers of small molecules on Ru, Rh, Ir and NiAl, derived from measurements (three are those of functionals that match molecular beams, one of them RPBE), the mean absolute error was 0.41 eV (46% of the mean size) in rev-vdW-DF2, 0.50 (55%) in r²SCAN+rVV10, 0.35 (39%) in optB88-vdW and 0.16 (18%) in RPBE. On average rev-vdW-DF2 put the 7 from the gas 0.56 eV (77%) too low, the 5 splittings on the surface 0.29 eV (31%) too low and the 3 recombinations 0.28 eV (22%) too high. In rev-vdW-DF2, 29 differences between them of over 0.2 eV (0.87 on average) were 58% off, and 86% had the right sign. So rev-vdW-DF2 missed our pass mark (0.2 eV and 25%, with differences under 50% off and 85% right in sign). RPBE met it. Trends between faces are barely tested. No measured case had a halogen, a precursor or a large ligand, or was on Mo or a silicide. In all 26 whole reactions that were checked against tabulated enthalpies (of metal halides, carbonyls and RuO₄), all four methods put the way from the gaseous precursor to the film too far uphill, by a mean 1.6 to 1.9 eV a molecule (47% to 57% of the mean size). Their spread doesn't show this error, and how it's shared among the steps is unknown."], "members": [{"member": "HfN(100)", "note": "The minimum just before the top, with the reactants side by side, lies 0.91 eV below them apart, so the barrier from there is that much higher.", "rev-vdW-DF2": 1.17, "r²SCAN+rVV10": 1.37, "optB88-vdW": 1.28, "RPBE": 1.04}, {"member": "HfSi(210)", "note": "The minimum just before the top, with the reactants side by side, lies 0.41 eV below them apart, so the barrier from there is that much higher.", "rev-vdW-DF2": 0.85, "r²SCAN+rVV10": 0.86, "optB88-vdW": 0.86, "RPBE": 0.61}], "agreement": {"margin": 0.05, "all methods but RPBE": {"on_each_member's_sign": {"agree": 2, "disagree": 0}, "on_each_pair's_order": {"agree": 1, "disagree": 0}}, "all methods": {"on_each_member's_sign": {"agree": 2, "disagree": 0}, "on_each_pair's_order": {"agree": 1, "disagree": 0}}, "r²SCAN+rVV10 against rev-vdW-DF2": {"on_each_member's_sign": {"agree": 2, "disagree": 0}, "on_each_pair's_order": {"agree": 1, "disagree": 0}, "mean_difference": 0.105, "mean_absolute_difference_as_percent_of_the_mean_size": 10.4, "mean_absolute_difference_in_changes_between_members_as_percent_of_their_mean_size": 59.4}, "optB88-vdW against rev-vdW-DF2": {"on_each_member's_sign": {"agree": 2, "disagree": 0}, "on_each_pair's_order": {"agree": 1, "disagree": 0}, "mean_difference": 0.06, "mean_absolute_difference_as_percent_of_the_mean_size": 5.9, "mean_absolute_difference_in_changes_between_members_as_percent_of_their_mean_size": 31.3}, "RPBE against rev-vdW-DF2": {"on_each_member's_sign": {"agree": 2, "disagree": 0}, "on_each_pair's_order": {"agree": 1, "disagree": 0}, "mean_difference": -0.185, "mean_absolute_difference_as_percent_of_the_mean_size": 18.3, "mean_absolute_difference_in_changes_between_members_as_percent_of_their_mean_size": 34.4}}}]}